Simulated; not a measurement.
{"formula": "K2CO3", "space_group": "C2/c", "property": "point defect", "of": {"defect": "interstitial O"}, "method": {"name": "r²SCAN supercell at one k-point, searched from several starting structures in PBEsol, corrected for its size, and set against HSE06's band edges", "program": "VASP 6.6.1, with our DFT code for the band edges and the permittivity, and pydefect 0.10.1 for the correction"}, "notes": ["Charges from +2 to −2 were calculated, in a supercell of 60 atoms whose images lie 9.5 Å apart. There, at one mean-value k-point, away from Γ, VASP relaxed 15 defect structures with PBEsol, and then, with r²SCAN, the best at each charge that the defect held. A relaxation stops, often at its first step in the second functional, once it is predicted to gain under 4 meV more in the first or 8 meV in the second, and that gain is counted. One that runs out of steps may have up to 50 meV left. The size correction (after Kumagai and Oba) uses a static permittivity of 5.9 to 7.9 by axis.", "The remaining notes are on the crystal's structure and ground state.", "The gap in r²SCAN is typically 20 to 30% too narrow, by our tests."], "caution": "Some of these results are doubtful; see the notes after them.", "values": {"host_band_gap_eV": 5.79, "stable_charges": [0, -1, -2], "transition_levels": [{"charges": "0/-1", "above_valence_band_eV": 2.28, "below_conduction_band_eV": 3.52}, {"charges": "-1/-2", "above_valence_band_eV": 3.35, "below_conduction_band_eV": 2.45}], "formation_energy_with_fermi_level_at_valence_band_top_eV": {"+1": 2.85, "0": 2.62, "-1": 4.9, "-2": 8.24}, "formation_energy_with_fermi_level_in_mid_gap_eV": 2.0, "growth_for_these_energies": {"favours_the_defect": "most", "chemical_potentials_from_elements_at_0_K_eV": {"O": -1.1}, "in_equilibrium_with": ["O₂ gas at 1000 K and 1 bar"]}, "opposite_growth": {"chemical_potentials_from_elements_at_0_K_eV": {"O": -3.81}, "in_equilibrium_with": ["elemental K", "solid KC₈ from the Materials Project"], "adds_to_formation_energy_eV": 2.7}, "unpaired_electrons": {"0": 0, "-1": 1, "-2": 0}, "capture_of_a_carrier": {"charge_before": -2, "captures": "hole", "zero_phonon_line_eV": 3.35, "relaxation_energy_eV": 1.17, "mean_phonon_energy_meV": 54, "huang_rhys_factor": 21.5, "classical_barrier_to_nonradiative_capture_eV": 1.01, "emission_peak_if_radiative_eV": 2.17, "emission_width_at_300_K_eV": 0.67}}, "structure": {"cell": {"a": 5.592, "b": 10.033, "c": 6.752, "beta": 100.83}, "sites": [["K", "4a", 0, 0, 0], ["K", "4e", 0, 0.3344, 0.25], ["C", "4e", 0, 0.6681, 0.25], ["O", "4e", 0, 0.7969, 0.25], ["O", "8f", 0.1719, 0.3959, 0.6872]], "relaxed_in": "r²SCAN", "starting_structure": "a calculated one from the Materials Project"}, "ground_state": {"method": "r²SCAN", "program": "our DFT code", "energy_above_hull_meV_per_atom": 0, "magnetic_order": "none"}, "notes_on_the_results": {"notes": ["Aligned by the mean electrostatic potential, HSE06's valence-band top lies 0.89 eV below r²SCAN's, and its conduction-band bottom 0.31 eV above r²SCAN's, whose gap is 4.60 eV with the supercell's settings. Unless it is said below, a deep level stays put while those edges move, so its depth changes by that edge's shift.", "No positive state was found to be stable in the gap (though the crossing (+1/0) lies only 0.22 eV inside the valence band).", "At a charge of −2, it has 1 C at 1.40 Å, and 2 O atoms have moved 0.7 Å away from it. At a charge of −1, with one unpaired electron and 92% of the atoms' spin on two O, it has 1 C at 1.43 Å. At a charge of 0, it has 1 O at 1.44 Å.", "From its element at 0 K, whatever else that would form, it costs 1.10 eV less.", "At a charge of −2 the defect can capture a hole from the valence-band top, which frees 3.35 eV. The atoms then move, by 3.0 amu^½ Å in mass-weighted distance, and give 1.17 eV to phonons, so the emission peaks at 2.17 eV. Of that relaxation, 0.61 eV is the correction for the cell's size, mostly for the ions' polarisation beyond it. The motion and its forces are only those within the cell. By the forces that set off that motion, the phonons' mean energy is 54 meV, and so the Huang–Rhys factor is 22. That makes the band 0.60 eV wide at half its height in the cold, and 0.67 eV at 300 K. The two states' parabolas cross 1.0 eV up, which is the classical barrier to capture without light. Any error in HSE06's gap passes into these energies. Stiff modes rule the phonons' mean energy, so the Huang–Rhys factor is a lower bound. The hole is taken from its band's edge, though by this method it first traps itself in this crystal, by 0.92 eV, which would lower the zero-phonon line by as much. In our tests in GaN, this method's emission peaks were 0.15 to 0.9 eV too low.", "O₂ is taken as no richer than at 1000 K and 1 bar, and all else is at 0 K. With the Fermi level less than 1.67 eV below the conduction-band bottom its energy is below zero, so it would form until it had pushed the Fermi level back.", "At a charge of +1, where it isn't stable, the last carriers may be the band's own, which only so small a cell holds near the defect. Each charge's spin was chosen at a k-point that splits degenerate levels, and in PBEsol unless another came close there, so a higher one may be the true one. Only its likeliest places were calculated, so a lower one may have been missed. Only the nearest neighbours are listed, so longer bonds may be left out. HSE06 often makes so wide a gap too narrow, by a few tenths of an eV or, in the widest, by over 2 eV, so levels may lie further from one edge or both than is given, and one just inside the true gap may be missed. The edges' error also passes into the formation energies of charged states, and of those with a shallow or localised carrier.", "Another form of this crystal is 2 meV per atom lower, so this one may be unstable to a distortion that this supercell can't hold."], "on_the_method": {"known_error": "This sort of defect wasn't checked systematically, but donors' levels deeper than 0.1 eV were 0.4 eV from measured ones on average, and anion vacancies' 0.6 eV; formation energies were 0.5 eV off for Schottky and Frenkel pairs, nearly all in halides, and a like calculation of neutral oxygen vacancies was 0.8 eV off."}}, "run_times": {"this_property": ["Our DFT code, r²SCAN single point (12 atoms, 48 k-points): 5 s on 4 vCPUs (AMD EPYC).", "Our DFT code, HSE06 single point with band energies (12 atoms, 30 k-points, bands at 1 k-point): 27 s on 16 vCPUs (AMD EPYC).", "Our DFT code, r²SCAN single point with band energies (12 atoms, 108 k-points, bands at 4 k-points): 6 s on 4 vCPUs (AMD EPYC).", "Our DFT code, r²SCAN DFPT Γ-point phonons, permittivity and Born charges with their ground state (12 atoms, 48 k-points, further k-points of its own for the field's response): 20 s on 16 vCPUs (AMD EPYC).", "pydefect, finite-size charge corrections, 15 runs: 2 to 3 s each on 4 vCPUs (AMD EPYC), summing to 38 s.", "Its runs, timed or not, include those on the perfect crystal, and any on an element, but not those behind its hull of competing phases."]}}